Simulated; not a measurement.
{"formula": "ScRuAl", "space_group": "I4mm", "property": "electron–phonon coupling and superconductivity", "method": {"name": "An attempt at harmonic phonons and their coupling to the electrons by linear response in r²SCAN, without spin–orbit coupling", "program": "dft", "known_error": "In our tests, several metals that have been made had an imaginary phonon in PBEsol, and of the 48 that didn't, three had one in r²SCAN."}, "caution": "The crystal's structure or ground state is in some doubt; see the notes after the results.", "structure": {"cell": {"a": 3.202, "c": 9.572}, "sites": [["Sc", "2a", 0, 0, 0], ["Ru", "2a", 0, 0, 0.3328], ["Al", "2a", 0, 0, 0.7034]], "relaxed_in": "r²SCAN", "starting_structure": "a calculated one from the Open Quantum Materials Database"}, "values": {"electron_phonon_coupling_lambda": null, "superconducting_temperature_K": null}, "ground_state": {"method": "r²SCAN", "program": "dft", "energy_above_hull_meV_per_atom": 3, "magnetic_order": "none"}, "notes_on_the_results": {"notes": ["No value is given. In r²SCAN it has an imaginary harmonic phonon, of 4.1i meV at q = (0.33, 0, 1) in the reciprocal axes of the cell that is given. The crystal may distort, or be held by its atoms' own motion, or the functional may be wrong. A mode this small can also come from too few k-points. In that phonon, Ru has 45% of the atoms' mean square displacement, Al 34% and Sc 20%. That displacement is 65% along c and 35% in the plane of a and b. Of the mean square motion between Ru and its nearest neighbours (Sc and Al), 3% is along the bonds and the rest across them. There were 4 runs, in which the phonons' mesh, the k-points and the Fermi surface's mesh stood for supercells of the following widths. At 13, 38 and 102 Å, some phonons came out imaginary between the calculated wavevectors. At 16, 32 and 128 Å, the same happened. At 21, 43 and 128 Å, the same happened. At 25, 50 and 116 Å, a calculated phonon was imaginary, at 4.1i meV.", "The remaining notes are on the crystal's structure and ground state.", "The ground state's bands, in r²SCAN, touch or overlap only slightly, and that functional can close a real gap."]}, "run_times": {"this_property": ["r²SCAN single point (3 atoms, 200 k-points): 4 s on 4 vCPUs (Intel Xeon).", "r²SCAN relaxation (3 atoms, 800 k-points, 2 steps): 8 s on 4 vCPUs (Intel Xeon).", "r²SCAN relaxation (3 atoms, 4,608 k-points, 2 steps): 8 s on 16 vCPUs (Intel Xeon).", "r²SCAN DFPT electron–phonon coupling with its ground state, Boltzmann resistivity and Eliashberg equations, completed despite an imaginary phonon, 2 runs (3 atoms): 10 min (864 k-points, 32-point q-mesh, 16,384-point fine k- and q-mesh) and 45 min (600 k-points, 75-point q-mesh, 38,400-point fine k- and q-mesh) on 16 vCPUs.", "r²SCAN DFPT electron–phonon coupling with its ground state, Boltzmann resistivity and Eliashberg equations, completed despite an imaginary phonon (3 atoms, 1,176 k-points, 147-point q-mesh, 31,752-point fine k- and q-mesh): 41 min on 60 vCPUs (Intel Xeon).", "r²SCAN DFPT electron–phonon coupling with its ground state, Boltzmann resistivity and Eliashberg equations, stopped early after an imaginary phonon (3 atoms, 1,944 k-points, 243-point q-mesh): 4.0 min on 60 vCPUs (Intel Xeon).", "Together these used 59 vCPU-hours."]}}